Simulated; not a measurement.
{"formula": "Ti3GeC2", "space_group": "P6_3/mmc", "property": "the optical frequencies, with the atoms that move in each", "method": {"name": "lattice dynamics at Γ, starting from the crystal as relaxed in PBEsol", "program": "our DFT code", "run_in": "PBEsol", "as_run": ["Our DFT code calculated the vibrations at Γ by perturbation theory in PBEsol, for the relaxed crystal."], "in_general": "The harmonic frequencies at the zone centre of the primitive cell are calculated in the ground state's own method and magnetic order, for a metal or an insulator. They leave out the longitudinal shift, anharmonicity and the rest of the zone, so they can't show that a crystal is stable. Against 15 or more crystals' measurements, r²SCAN's and HSE06's highest frequency was typically 2 or 3% off, more if soft. Our DFT code gives the force constants, or VASP the forces on displaced atoms, from which our own scripts take them. The scripts impose the crystal's symmetry and the acoustic sum rule, and find the modes."}, "notes": ["Our DFT code calculated the vibrations at Γ by perturbation theory in PBEsol, for the relaxed crystal."], "values": {"lowest_optical_vibration_at_Γ_in_cm⁻¹": 86, "highest_vibration_at_Γ_without_the_longitudinal_shift_in_cm⁻¹": 679}, "structure": {"cell": {"a": 3.064, "c": 17.706}, "sites": [["Ti", "2a", 0, 0, 0], ["Ti", "4f", "1/3", "2/3", 0.1326], ["Ge", "2b", 0, 0, 0.25], ["C", "4f", "1/3", "2/3", 0.5716]], "relaxed_in": "PBEsol", "starting_structure": "a calculated one from the Materials Project"}, "notes_on_the_results": {"notes": ["Optical vibrations at Γ in cm⁻¹, each with the element that has the largest share of its kinetic energy: 86 (×2, 86% Ti), 91 (×2, 89% Ge), 125 (×2, 69% Ge), 132 (86% Ti), 155 (75% Ge), 189 (×2, 82% Ti), 189 (×2, 93% Ti), 240 (66% Ge), 276 (94% Ti), 282 (×2, 99% Ti), 284 (×2, 100% Ti), 303 (71% Ti), 407 (98% Ti), 414 (94% Ti), 577 (85% C), 581 (84% C), 629 (×2, 93% C), 632 (×2, 92% C), 635 (×2, 86% C), 635 (×2, 86% C), 672 (94% C), 679 (94% C).", "Each element's frequency in cm⁻¹, if one of its atoms moved in every primitive cell, all in step, with the other atoms held, as a root mean square over sites and directions: Ti 286, Ge 148 and C 599. That leaves out the forces between an atom and its own copies, the nearest 3.1 Å away, so an atom that moved alone could be far faster. The root mean square of all the frequencies at Γ, with the three acoustic ones as zero, is 405 cm⁻¹."]}, "run_times": {"this_calculation": ["Our DFT code, PBEsol DFPT Γ-point phonons with their ground state (12 atoms, 768 k-points): 4.0 min on 16 vCPUs (Intel Xeon)."]}}